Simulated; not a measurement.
{"formula": "Na2DyMoO4(PO4)", "space_group": "Ibca", "property": "orbital make-up of the electronic states", "method": {"name": "r²SCAN, with Löwdin's projections of the states", "program": "our DFT code", "known_error": "In our tests on 61 crystals, our DFT code and VASP agreed within 0.05 eV on a centre and 1 point on a share nine times in ten, but another choice of orbitals often changes a share by 10 to 60% of itself, and typically moves a centre by 0.1 eV, or by 0.3 for an early metal's d and 0.7 for a metal's p."}, "notes": ["Our DFT code projects the states on free atoms' orbitals, made orthogonal by Löwdin's method, and our own script averages over energy, so counts and shares are approximate.", "A shell's centre is the mean energy of the middle 80% of its filled states, over all its element's atoms, and its marks are the means around their 10% and 90% points. Its count includes its share of the bonds, so a formally empty shell has one too.", "What a shell has below the lowest energy that is counted, as in the 2s bands of N, O and F, is left out, so its count can be short.", "Energies are from the valence-band top, and states are counted down to −12 eV. A shell may have gaps between its marks, so its centre is a mean and needn't be a level. Weight in a distant band can pull a mark far out, and the centre too.", "The shares of the highest filled and the lowest empty state are means over any states that are degenerate with them. Those within 0.3 eV can differ, since a flatter band nearby can outweigh that state.", "The rest of the states lies in shells that aren't named, such as most elements' outer s, or in no orbital, as between the atoms. Most metals' empty p shells aren't projected on, so their neighbours' counts and shares take in part of that weight.", "The d shell of Dy is wide enough to take in part of the neighbours' states, so its weight in the filled states can be too high.", "The remaining notes are on the crystal's structure and ground state.", "Dy is calculated as trivalent, with its 4f electrons held in the core, so their moment and levels are left out. Its PAW file is pslibrary's, regenerated with an added f projector that was set by agreement with VASP.", "The gap in r²SCAN is usually too narrow, but the 4f levels that are left out, above all Pr's and Tb's, can really lie inside a wide gap, and make the real one narrower still."], "structure": {"cell": {"a": 6.883, "b": 12.072, "c": 17.924}, "sites": [["Na", "16f", 0.009, 0.0522, 0.1539], ["Dy", "8d", 0.25, 0.3208, 0], ["Mo", "8e", 0, 0.25, 0.3214], ["P", "8d", 0.25, 0.0681, 0], ["O", "16f", 0.0371, 0.1299, 0.768], ["O", "16f", 0.0749, 0.1474, 0.0075], ["O", "16f", 0.2093, 0.228, 0.3781], ["O", "16f", 0.2386, 0.0077, 0.5686]], "relaxed_in": "r²SCAN", "starting_structure": "a calculated one from the Materials Project"}, "values": {"filled_shells": {"Dy 5d": {"electrons_per_atom": 1.2, "centre_eV": -2.91, "lower_mark_eV": -5.5, "upper_mark_eV": -0.8}, "Mo 4d": {"electrons_per_atom": 3.4, "centre_eV": -3.23, "lower_mark_eV": -3.7, "upper_mark_eV": -2.6}, "P 3p": {"electrons_per_atom": 1.0, "centre_eV": -4.67, "lower_mark_eV": -5.2, "upper_mark_eV": -3.1}, "O 2p": {"electrons_per_atom": 4.9, "centre_eV": -1.85, "lower_mark_eV": -4.5, "upper_mark_eV": -0.2}}, "shares_within_0.3_eV_of_the_valence_band_top_percent": {"O 2p": 98, "the rest": 1}, "shares_within_0.3_eV_of_the_conduction_band_bottom_percent": {"Mo 4d": 55, "O 2p": 34, "Dy 5d": 3, "the rest": 8}, "shares_of_the_highest_filled_state_percent": {"O 2p": 99, "the rest": 1}, "shares_of_the_lowest_empty_state_percent": {"Mo 4d": 54, "O 2p": 30, "Dy 5d": 3, "the rest": 14}}, "ground_state": {"method": "r²SCAN", "program": "our DFT code", "energy_above_hull_meV_per_atom": 22, "magnetic_order_without_4f_moments": "none"}, "run_times": {"this_property": ["Our DFT code, r²SCAN single point with density of states (52 atoms, 5×5×5 k-mesh, 10×10×10 k-mesh for the density of states): 11 min on 16 vCPUs (AMD EPYC)."]}}